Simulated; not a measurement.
{"formula": "C2H12Cl6N6Sn", "space_group": "C2/c", "property": "relaxed structure and formation energy", "method": {"name": "r²SCAN+rVV10", "program": "dft", "known_error": "On molecular and organic crystals with hydrogen in our tests, none with a Hubbard U, it put 14 formation energies 0.1 eV per atom below their measured enthalpies, and made volumes 5% too small, on average. Its competing phases and elements may have used any of our builds. Put on one zero, their energies agreed within 0.13 meV per atom in nine of ten, but about one magnetic run in fifty ended in another state."}, "notes": ["The values with spin–orbit coupling rest on a further run, with no atom moved. All the others leave it out.", "The hull is built from a list of measured and predicted phases of these elements, in the same method. Most of those were relaxed by a learned potential and then loosely by DFT, which in a few left the potential's cell as it was.", "The formation energy leaves out zero-point energy, which matters with so much hydrogen, and in our tests those of compounds rich in N–H bonds lay 0.06 to 0.19 eV per atom below their measured enthalpies.", "The cohesive energy is relative to free atoms, and not to free molecules.", "The groups are judged by their atoms' distances, and leave out bonds to metals.", "A label such as N1 counts that element's sites, in the structure's order.", "Our list of phases has no other structure of this formula, so none was compared.", "In a crystal of molecules, the gap in r²SCAN+rVV10 was typically 35 to 45% narrower than by G₀W₀ in our tests."], "structure": {"cell": {"a": 15.005, "b": 8.653, "c": 13.167, "beta": 122.63}, "sites": [["Sn", "4e", 0, 0.1494, 0.25], ["C", "8f", 0.1168, 0.3505, 0.6435], ["N", "8f", 0.0291, 0.3499, 0.6454], ["N", "8f", 0.1613, 0.2175, 0.6434], ["N", "8f", 0.1613, 0.4837, 0.6446], ["H", "8f", 0.0088, 0.2499, 0.862], ["H", "8f", -0.0071, 0.4497, 0.643], ["H", "8f", 0.1208, 0.1174, 0.6267], ["H", "8f", 0.1314, 0.4141, 0.15], ["H", "8f", 0.2202, 0.2172, 0.6275], ["H", "8f", 0.2283, 0.4861, 0.6439], ["Cl", "8f", 0.0778, 0.1496, 0.1275], ["Cl", "8f", 0.1267, 0.0488, 0.8811], ["Cl", "8f", 0.1255, 0.3528, 0.3755]], "relaxed_in": "r²SCAN+rVV10", "before_relaxation": {"source": "a measured one from the Crystallography Open Database", "space_group": "C2/c", "cell": {"a": 15.144, "b": 8.672, "c": 13.635, "beta": 121.01}, "sites": [["Sn", "4e", 0, 0.1545, 0.25], ["C", "8f", 0.1168, 0.3449, 0.6377], ["N", "8f", 0.0307, 0.3448, 0.6389], ["N", "8f", 0.1573, 0.2139, 0.6317], ["N", "8f", 0.1625, 0.4765, 0.6434], ["H", "8f", 0.001, 0.262, 0.868], ["H", "8f", 0.005, 0.422, 0.639], ["H", "8f", 0.127, 0.133, 0.621], ["H", "8f", 0.136, 0.436, 0.146], ["H", "8f", 0.206, 0.214, 0.62], ["H", "8f", 0.215, 0.48, 0.637], ["Cl", "8f", 0.0796, 0.1549, 0.1343], ["Cl", "8f", 0.1205, 0.0408, 0.8733], ["Cl", "8f", 0.1199, 0.356, 0.3684]]}}, "values": {"formation_energy_eV_per_atom": -0.646, "energy_above_hull_meV_per_atom": 23, "cohesive_energy_eV_per_atom": 3.74, "band_gap_eV": 3.15, "gap_is_direct": false, "least_direct_gap_eV": 3.19, "density_g_per_cm3": 2.08, "volume_Å3_per_atom": 13.33, "magnetic_order": "none", "formation_energy_with_spin_orbit_eV_per_atom": -0.645, "band_gap_with_spin_orbit_eV": 3.15, "least_direct_gap_with_spin_orbit_eV": 3.19, "covalent_groups_of_non_metals_per_formula_unit": {"CH6N3": 2}, "dimensions_of_bonding": 0, "is_polar": false, "nearest_neighbours_Å": {"N–H": 1.01, "C–N": 1.33, "H–Cl": 2.38, "Sn–Cl": 2.45}, "neighbours": {"Sn": "6 Cl at 2.45 Å [SnCl₆ octahedron]", "C": "3 N at 1.33 Å", "N1, N2 and N3": "2 H at 1.01 Å (116 to 118° apart) and 1 C at 1.33 Å", "H1, H2, H3, H4, H5 and H6": "1 N at 1.01 Å, facing 1 Cl at 2.38 to 2.43 Å (N–H···Cl 163 to 168°)", "Cl1, Cl2 and Cl3": "2 H at 2.38 to 2.43 Å (bonded to other atoms) and 1 Sn at 2.45 Å"}, "lowest_mixture_of_other_formulas": [{"formula": "NH4Cl", "space_group": "P-43m", "share_of_atoms": 0.444, "formation_energy_eV_per_atom": -0.706, "structure_is_from": "the Materials Project"}, {"formula": "(NH4)2SnCl6", "space_group": "Fm-3m", "share_of_atoms": 0.315, "formation_energy_eV_per_atom": -0.899, "structure_is_from": "the Materials Project"}, {"formula": "N2", "space_group": "P4_2/mnm", "share_of_atoms": 0.111, "formation_energy_eV_per_atom": -0.047, "structure_is_from": "the Materials Project"}, {"formula": "C", "share_of_atoms": 0.074}, {"formula": "SnCl2", "space_group": "Pnma", "share_of_atoms": 0.056, "formation_energy_eV_per_atom": -1.218, "structure_is_from": "the Materials Project"}], "energy_above_that_mixture_meV_per_atom": 23}, "measured": ["Measured at 298 K: a = 15.144 Å, b = 8.672 Å, c = 13.635 Å and β = 121.01° (Ishida et al., Acta Crystallographica C, 1999; COD 2009215). The relaxed volume is 6.2% smaller. In the measured cell, the relaxed fractional coordinates put every atom but H within 0.15 Å of its measured place, and every H within 0.33 Å. A measured place of H is often rough, above all where it was found with X-rays, which hardly see H and put it too near the atom that it is bonded to.", "Measured: volume 14.21 Å³/atom (298 K, diffraction)."], "notes_on_the_results": {"notes": ["DFT reaches this structure both by itself and after a learned potential has taken the relaxation's first steps. No distortion of lower symmetry was looked for, except any that an order of spins or orbitals brings, so the crystal may be unstable against one.", "Its volume ends 6% smaller than in the measured structure from which it began. The calculation leaves out thermal and zero-point expansion.", "The strongest bonds, judged by their lengths, form separate CH₆N₃ and SnCl₆ groups, and the shortest contact between those is H–Cl at 2.38 Å. Between atoms other than H it is N–N at 3.31 Å.", "The formation energy is relative to grey Sn, graphite, N₂ molecules, H₂ molecules and Cl₂ molecules.", "The relaxed crystal is itself among the listed phases, one from the Materials Project, and the Materials Project or the COD lists a sample in its space group.", "No moments survive from a start with parallel spins.", "The band gap is indirect, from the zone-boundary point k = (0.5, 0.5, −0.5) to Γ. The least direct gap lies at Γ. Here k is in the reciprocal axes of the conventional cell."]}, "run_times": {"relaxation_and_ground_state": ["The learned potential PET-MAD, first guess at the structure, which DFT may not use (54 atoms): 20 s on 4 vCPUs (AMD EPYC).", "r²SCAN+rVV10 single point, 3 runs (54 atoms, 12 k-points): from 10 s to 19 s (spin-polarised) on 16 vCPUs (Intel Xeon), summing to 47 s.", "r²SCAN+rVV10 relaxation, 5 runs (54 atoms): from 14 s (12 k-points, 2 steps) to 32 s (60 k-points, 2 steps) on 16 vCPUs, summing to 2.1 min.", "r²SCAN+rVV10 single point with band energies, 2 runs (54 atoms, 12 k-points): 14 s (bands at 27 k-points) and 22 s (bands at 59 k-points) on 16 vCPUs (Intel Xeon).", "r²SCAN+rVV10+SOC single point with band energies (54 atoms, 12 k-points, bands at 11 k-points): 36 s on 16 vCPUs (Intel Xeon).", "Together these used 66 vCPU-minutes."]}}